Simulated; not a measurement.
{"material": "monolayer phosphorene on Ca₂N", "family": "contacts to monolayer semiconductors", "design": {"channel": "phosphorene", "contact": "Ca2N", "face": null}, "system": "monolayer phosphorene on Ca₂N", "channel": "phosphorene", "contact": "Ca₂N", "contact_structure": "rhombohedral", "contact_face": "(0001)", "method": "One unstrained sheet on a slab of the contact, relaxed in r²SCAN+rVV10 by our DFT code, with 0.1 eV of Gaussian smearing, from a structure that the learned potential PET-MAD had chosen and relaxed. The free sheet's HSE06 band edges, with spin–orbit shifts from r²SCAN in VASP, are placed by the electrostatic potential at the sheet's innermost atoms. The values are the cells' weighted mean.", "check_against_measurements": {"summary": "Against published spectra of 18 monolayers on clean conductors (such as those of Bruix et al.), hole barriers were 0.20 eV off (root mean square, and 0.64 at worst), and the change from one channel to another 0.13 eV off, while three monolayer transistors' electron barriers (Xing et al. and Liu et al.) were 0.16 to 0.63 eV under the calculated ones. The change from one contact to another is much less sure: in those spectra it was 0.23 eV off, no better than predicting no change (0.20), and in devices, mostly of thicker flakes that were calculated as one sheet, it was 0.34 eV off against 0.42, a gain that rests on one laboratory's series, with only 5 of 14 large calculated changes measured at half their size or more. One more measured contact gave no result, as its relaxation didn't settle. A later comparison, with one spectrum each of MoSSe, WSSe, PtTe₂, phosphorene, arsenene and PbI₂ (such as that of Sakano et al.), was worse: their hole barriers were 0.38 eV off (0.73 for phosphorene), and a change of channel 0.41 eV, against 0.73 for predicting none. Beyond those, only the dichalcogenides of Mo and W, PtSe₂, InSe and GaSe were compared. The other properties, the metallic compounds and most of the other contacts weren't.", "properties": {"electron barrier": {"bar": "missed, with an error of 0.23 eV in a change of contact in spectra, against 0.20 for predicting no change, though it met the bar in devices and, over all the spectra, for a change of channel", "least_change_taken_as_resolved": "0.45 eV"}, "hole barrier": {"bar": "missed, with an error of 0.23 eV in a change of contact in spectra, against 0.20 for predicting no change, though it met the bar in devices and, over all the spectra, for a change of channel", "least_change_taken_as_resolved": "0.45 eV"}}, "failed": {"a barrier's change between two contacts, against spectra": "an error in a change of 0.23 eV, against a bar of 0.40 and 0.20 for predicting no change, though it beat that against devices"}}, "limits": "This is an ideal, clean and static contact to an undoped sheet, unlike a metal that is evaporated straight onto one. The free sheet's edges are moved rigidly, which leaves out the contact's screening of the gap and the mixing of their states. Barriers read from transistors can be far lower. Only pure Fe, Co and Ni have spin, and no charge density wave is looked for, though a contact's free top layer can relax into one. The sheet can shift one thin slab's work function by up to about 0.3 eV.", "caution": "Some of these results are doubtful; see the notes after them.", "definitions": "The electron barrier is the sheet's conduction edge less the Fermi level, and the hole barrier the Fermi level less its valence edge. The spacing is between the two facing planes of atoms. The work of separation parts the two without letting either relax.", "free_sheet": {"structure": "black phosphorus", "lattice_A": [3.287, 4.587], "ionisation_energy_eV": 5.432, "electron_affinity_eV": 3.915}, "values": {"electron_barrier_eV": 0.338, "hole_barrier_eV": 1.179, "work_function_of_slab_underside_eV": 3.591, "vacuum_level_change_on_adding_sheet_eV": 0.683, "rigid_work_of_separation_J_per_m2": 1.921, "spacing_between_outer_planes_A": 2.639}, "cells": [{"contact_thickness": "2 layers", "contact_strains": [0.0306, -0.0417], "area_A2": 120.59, "weight": 0.629, "values": {"electron_barrier_eV": 0.433, "hole_barrier_eV": 1.085, "work_function_of_slab_underside_eV": 3.606, "vacuum_level_change_on_adding_sheet_eV": 0.662, "rigid_work_of_separation_J_per_m2": 2.175, "spacing_between_outer_planes_A": 2.612}, "largest_force_eV_per_A": 0.024, "structure_from_learned_potential": {"cell_A": [[0.0, 9.173, 0.0], [-13.147, 0.0, 0.0], [0.0, 0.0, 27.771]], "symbols": ["P", "P", "P", "P", "P", "P", "P", "P", "P", "P", "P", "P", "P", "P", "P", "P", "P", "P", "P", "P", "P", "P", "P", "P", "P", "P", "P", "P", "P", "P", "P", "P", "Ca", "Ca", "Ca", "Ca", "Ca", "Ca", "Ca", "Ca", "Ca", "Ca", "Ca", "N", "N", "N", "N", "N", "N", "N", "N", "N", "N", "N", "Ca", "Ca", "Ca", "Ca", "Ca", "Ca", "Ca", "Ca", "Ca", "Ca", "Ca", "Ca", "Ca", "Ca", "Ca", "Ca", "Ca", "Ca", "Ca", "Ca", "Ca", "Ca", "N", "N", "N", "N", "N", "N", "N", "N", "N", "N", "N", "Ca", "Ca", "Ca", "Ca", "Ca", "Ca", "Ca", "Ca", "Ca", "Ca", "Ca"], "positions_A": [[-14.819, 6.537, 20.771], [-13.157, 7.964, 20.727], [-13.172, 8.765, 18.567], [-14.803, 10.251, 18.519], [-14.828, 11.147, 20.628], [-13.161, 12.554, 20.614], [-13.233, 13.426, 18.506], [-14.853, 14.916, 18.614], [-11.513, 6.531, 20.691], [-9.883, 7.968, 20.605], [-9.901, 8.767, 18.407], [-11.546, 10.253, 18.387], [-11.514, 11.129, 20.533], [-9.882, 12.566, 20.548], [-9.933, 13.42, 18.409], [-11.584, 14.873, 18.512], [-8.256, 6.541, 20.584], [-6.626, 7.969, 20.644], [-6.571, 8.798, 18.469], [-8.229, 10.241, 18.396], [-8.246, 11.137, 20.547], [-6.631, 12.585, 20.51], [-6.605, 13.447, 18.344], [-8.278, 14.906, 18.358], [-4.987, 6.536, 20.688], [-3.334, 7.966, 20.767], [-3.29, 8.791, 18.627], [-4.918, 10.258, 18.506], [-4.99, 11.164, 20.617], [-3.334, 12.571, 20.578], [-3.333, 13.452, 18.441], [-4.974, 14.942, 18.494], [-0.073, 0.044, 15.694], [-2.486, 2.509, 15.882], [-6.098, 1.685, 15.794], [-9.643, 0.87, 15.688], [-1.247, 5.877, 15.732], [-4.869, 4.994, 15.682], [-8.432, 4.145, 15.724], [-11.996, 3.314, 15.854], [-3.7, 8.301, 15.759], [-7.284, 7.466, 15.829], [-10.811, 6.726, 15.815], [-0.87, 3.874, 14.606], [-3.256, 6.384, 14.496], [-6.854, 5.55, 14.489], [-10.436, 4.726, 14.565], [-2.089, 0.547, 14.559], [-5.675, 8.872, 14.57], [-9.238, 8.058, 14.531], [-12.811, 7.241, 14.527], [-4.466, 3.028, 14.559], [-8.047, 2.221, 14.481], [-11.629, 1.409, 14.484], [-0.487, 1.964, 13.293], [-2.84, 4.4, 13.289], [-6.443, 3.581, 13.235], [-10.05, 2.791, 13.24], [-1.671, 7.782, 13.247], [-5.272, 6.944, 13.252], [-8.844, 6.105, 13.274], [-12.401, 5.258, 13.316], [-4.06, 1.093, 13.315], [-7.628, 0.241, 13.27], [-11.217, 8.6, 13.24], [-12.748, 7.227, 9.516], [-1.992, 0.556, 9.516], [-5.577, 8.895, 9.516], [-9.163, 8.061, 9.516], [-0.797, 3.892, 9.516], [-4.382, 3.058, 9.516], [-7.968, 2.224, 9.516], [-11.553, 1.39, 9.516], [-3.187, 6.393, 9.516], [-6.772, 5.559, 9.516], [-10.358, 4.726, 9.516], [-0.398, 1.946, 8.212], [-2.789, 4.448, 8.212], [-6.374, 3.614, 8.212], [-9.96, 2.78, 8.212], [-1.594, 7.783, 8.212], [-5.179, 6.949, 8.212], [-8.764, 6.115, 8.212], [-12.35, 5.282, 8.212], [-3.984, 1.112, 8.212], [-7.569, 0.278, 8.212], [-11.155, 8.617, 8.212], [0.0, 0.0, 7.0], [-2.39, 2.502, 7.0], [-5.976, 1.668, 7.0], [-9.561, 0.834, 7.0], [-1.195, 5.837, 7.0], [-4.781, 5.004, 7.0], [-8.366, 4.17, 7.0], [-11.951, 3.336, 7.0], [-3.585, 8.339, 7.0], [-7.171, 7.505, 7.0], [-10.756, 6.671, 7.0]]}, "structure_after_dft": {"cell_A": [[0.0, 9.173, 0.0], [-13.147, 0.0, 0.0], [0.0, 0.0, 27.771]], "symbols": ["P", "P", "P", "P", "P", "P", "P", "P", "P", "P", "P", "P", "P", "P", "P", "P", "P", "P", "P", "P", "P", "P", "P", "P", "P", "P", "P", "P", "P", "P", "P", "P", "Ca", "Ca", "Ca", "Ca", "Ca", "Ca", "Ca", "Ca", "Ca", "Ca", "Ca", "N", "N", "N", "N", "N", "N", "N", "N", "N", "N", "N", "Ca", "Ca", "Ca", "Ca", "Ca", "Ca", "Ca", "Ca", "Ca", "Ca", "Ca", "Ca", "Ca", "Ca", "Ca", "Ca", "Ca", "Ca", "Ca", "Ca", "Ca", "Ca", "N", "N", "N", "N", "N", "N", "N", "N", "N", "N", "N", "Ca", "Ca", "Ca", "Ca", "Ca", "Ca", "Ca", "Ca", "Ca", "Ca", "Ca"], "positions_A": [[-14.782, 6.424, 20.778], [-13.115, 7.884, 20.706], [-13.109, 8.766, 18.604], [-14.783, 10.14, 18.626], [-14.802, 11.032, 20.718], [-13.15, 12.501, 20.683], [-13.244, 13.276, 18.588], [-14.82, 14.796, 18.672], [-11.51, 6.393, 20.602], [-9.875, 7.86, 20.236], [-9.739, 7.782, 18.038], [-11.539, 10.244, 18.363], [-11.487, 11.039, 20.416], [-9.847, 12.524, 20.42], [-9.969, 13.37, 18.337], [-11.65, 14.776, 18.452], [-8.223, 6.336, 20.377], [-6.677, 7.87, 20.512], [-6.609, 8.821, 18.383], [-8.015, 10.491, 18.196], [-8.176, 11.09, 20.294], [-6.489, 12.539, 20.378], [-6.42, 13.045, 18.248], [-8.494, 15.14, 18.131], [-5.01, 6.434, 20.577], [-3.318, 7.87, 20.78], [-3.238, 8.67, 18.71], [-4.847, 10.115, 18.572], [-4.927, 10.972, 20.666], [-3.318, 12.452, 20.658], [-3.316, 13.378, 18.512], [-4.993, 14.782, 18.477], [0.021, -0.241, 15.745], [-2.419, 2.262, 15.909], [-6.009, 1.465, 15.842], [-9.592, 0.559, 15.848], [-1.162, 5.603, 15.772], [-4.787, 4.729, 15.734], [-8.332, 3.905, 15.857], [-11.923, 3.057, 15.913], [-3.63, 8.045, 15.828], [-7.193, 7.253, 15.827], [-10.756, 6.427, 15.743], [-0.797, 3.61, 14.648], [-3.171, 6.127, 14.57], [-6.756, 5.3, 14.539], [-10.357, 4.448, 14.574], [-2.013, 0.285, 14.647], [-5.572, 8.632, 14.598], [-9.155, 7.809, 14.51], [-12.753, 6.968, 14.529], [-4.367, 2.785, 14.575], [-7.958, 1.973, 14.547], [-11.561, 1.133, 14.556], [-0.405, 1.696, 13.361], [-2.766, 4.155, 13.334], [-6.378, 3.331, 13.3], [-9.95, 2.503, 13.343], [-1.605, 7.527, 13.312], [-5.187, 6.69, 13.309], [-8.747, 5.825, 13.316], [-12.332, 4.974, 13.331], [-3.982, 0.836, 13.365], [-7.56, 0.014, 13.33], [-11.133, 8.365, 13.273], [-12.748, 7.227, 9.51], [-1.992, 0.556, 9.51], [-5.577, 8.895, 9.51], [-9.163, 8.061, 9.51], [-0.797, 3.892, 9.51], [-4.382, 3.058, 9.51], [-7.968, 2.224, 9.51], [-11.553, 1.39, 9.51], [-3.187, 6.393, 9.51], [-6.772, 5.559, 9.51], [-10.358, 4.726, 9.51], [-0.398, 1.946, 8.183], [-2.789, 4.448, 8.183], [-6.374, 3.614, 8.183], [-9.96, 2.78, 8.183], [-1.594, 7.783, 8.183], [-5.179, 6.949, 8.183], [-8.764, 6.115, 8.183], [-12.35, 5.282, 8.183], [-3.984, 1.112, 8.183], [-7.569, 0.278, 8.183], [-11.155, 8.617, 8.183], [0.0, 0.0, 7.001], [-2.39, 2.502, 7.001], [-5.976, 1.668, 7.001], [-9.561, 0.834, 7.001], [-1.195, 5.837, 7.001], [-4.781, 5.004, 7.001], [-8.366, 4.17, 7.001], [-11.951, 3.336, 7.001], [-3.585, 8.339, 7.001], [-7.171, 7.505, 7.001], [-10.756, 6.671, 7.001]]}}, {"contact_thickness": "2 layers", "contact_strains": [0.0304, -0.0116], "area_A2": 180.89, "weight": 0.371, "values": {"electron_barrier_eV": 0.178, "hole_barrier_eV": 1.339, "work_function_of_slab_underside_eV": 3.566, "vacuum_level_change_on_adding_sheet_eV": 0.718, "rigid_work_of_separation_J_per_m2": 1.49, "spacing_between_outer_planes_A": 2.686}, "largest_force_eV_per_A": 0.019, "structure_from_learned_potential": {"cell_A": [[3.287, 9.173, 0.0], [-16.433, 9.173, 0.0], [0.0, 0.0, 27.773]], "symbols": ["P", "P", "P", "P", "P", "P", "P", "P", "P", "P", "P", "P", "P", "P", "P", "P", "P", "P", "P", "P", "P", "P", "P", "P", "P", "P", "P", "P", "P", "P", "P", "P", "P", "P", "P", "P", "P", "P", "P", "P", "P", "P", "P", "P", "P", "P", "P", "P", "Ca", "Ca", "Ca", "Ca", "Ca", "Ca", "Ca", "Ca", "Ca", "Ca", "Ca", "Ca", "Ca", "Ca", "Ca", "Ca", "N", "N", "N", "N", "N", "N", "N", "N", "N", "N", "N", "N", "N", "N", "N", "N", "Ca", "Ca", "Ca", "Ca", "Ca", "Ca", "Ca", "Ca", "Ca", "Ca", "Ca", "Ca", "Ca", "Ca", "Ca", "Ca", "Ca", "Ca", "Ca", "Ca", "Ca", "Ca", "Ca", "Ca", "Ca", "Ca", "Ca", "Ca", "Ca", "Ca", "Ca", "Ca", "N", "N", "N", "N", "N", "N", "N", "N", "N", "N", "N", "N", "N", "N", "N", "N", "Ca", "Ca", "Ca", "Ca", "Ca", "Ca", "Ca", "Ca", "Ca", "Ca", "Ca", "Ca", "Ca", "Ca", "Ca", "Ca"], "positions_A": [[-19.117, 22.504, 20.526], [-17.482, 23.927, 20.424], [-17.527, 24.836, 18.28], [-19.174, 26.307, 18.487], [-19.136, 27.076, 20.67], [-17.489, 28.509, 20.634], [-17.582, 29.361, 18.496], [-19.211, 30.831, 18.487], [-15.858, 22.498, 20.439], [-14.222, 23.923, 20.406], [-14.215, 24.821, 18.267], [-15.874, 26.315, 18.33], [-15.856, 27.07, 20.531], [-14.223, 28.506, 20.524], [-14.291, 29.325, 18.363], [-15.934, 30.809, 18.384], [-12.602, 17.921, 20.584], [-10.963, 19.354, 20.579], [-10.925, 20.084, 18.384], [-12.582, 21.559, 18.276], [-12.606, 22.481, 20.428], [-10.969, 23.911, 20.48], [-10.891, 24.784, 18.361], [-12.547, 26.275, 18.296], [-12.582, 27.082, 20.484], [-10.956, 28.519, 20.488], [-10.958, 29.274, 18.297], [-12.622, 30.755, 18.286], [-9.318, 17.921, 20.718], [-7.66, 19.348, 20.711], [-7.649, 20.115, 18.534], [-9.285, 21.583, 18.365], [-9.335, 22.475, 20.499], [-7.689, 23.905, 20.604], [-7.598, 24.762, 18.502], [-9.237, 26.232, 18.43], [-5.984, 13.325, 20.62], [-4.333, 14.746, 20.564], [-4.366, 15.641, 18.436], [-6.0, 17.093, 18.626], [-6.005, 17.916, 20.773], [-4.346, 19.344, 20.734], [-4.401, 20.172, 18.584], [-6.032, 21.631, 18.474], [-6.027, 22.485, 20.604], [-4.37, 23.909, 20.652], [-4.331, 24.78, 18.547], [-5.967, 26.229, 18.589], [-0.038, 0.081, 15.797], [-1.242, 3.502, 15.67], [-4.701, 4.058, 15.775], [-8.206, 4.615, 15.878], [0.954, 6.302, 15.654], [-2.499, 6.865, 15.586], [-5.975, 7.448, 15.626], [-9.487, 8.079, 15.713], [-12.999, 8.711, 15.787], [-0.191, 9.736, 15.77], [-3.659, 10.25, 15.748], [-7.184, 10.867, 15.697], [-10.719, 11.519, 15.662], [-14.216, 12.114, 15.638], [-8.473, 14.336, 15.88], [-12.003, 14.909, 15.786], [0.654, 4.248, 14.425], [-0.577, 7.661, 14.429], [-4.07, 8.223, 14.431], [-7.572, 8.803, 14.475], [-1.593, 1.365, 14.496], [-1.783, 11.081, 14.53], [-5.272, 11.644, 14.555], [-8.778, 12.248, 14.516], [-12.282, 12.854, 14.464], [-2.835, 4.791, 14.447], [-6.326, 5.348, 14.529], [-9.823, 5.933, 14.616], [-10.036, 15.701, 14.615], [-13.526, 16.274, 14.519], [-11.07, 9.403, 14.518], [-14.553, 9.986, 14.505], [0.301, 2.106, 13.22], [-0.916, 5.555, 13.161], [-4.433, 6.09, 13.197], [-7.938, 6.656, 13.277], [1.362, 8.444, 13.252], [-2.127, 9.018, 13.217], [-5.626, 9.58, 13.222], [-9.137, 10.149, 13.23], [-12.636, 10.718, 13.225], [-3.19, 2.668, 13.258], [-3.381, 12.421, 13.329], [-6.85, 13.031, 13.346], [-10.34, 13.632, 13.285], [-13.838, 14.195, 13.207], [-11.425, 7.255, 13.346], [-11.604, 17.031, 13.325], [-13.489, 16.244, 9.489], [-1.575, 1.338, 9.489], [-1.78, 11.084, 9.489], [-5.272, 11.658, 9.489], [0.685, 4.204, 9.489], [-2.807, 4.778, 9.489], [-6.299, 5.351, 9.489], [-9.792, 5.924, 9.489], [-9.997, 15.671, 9.489], [-0.548, 7.644, 9.489], [-4.04, 8.218, 9.489], [-7.532, 8.791, 9.489], [-11.024, 9.364, 9.489], [-14.516, 9.938, 9.489], [-8.764, 12.231, 9.489], [-12.256, 12.804, 9.489], [0.342, 2.102, 8.19], [-0.89, 5.542, 8.19], [-4.382, 6.115, 8.19], [-7.874, 6.689, 8.19], [1.369, 8.409, 8.19], [-2.123, 8.982, 8.19], [-5.615, 9.555, 8.19], [-9.107, 10.129, 8.19], [-12.599, 10.702, 8.19], [-3.15, 2.676, 8.19], [-3.355, 12.422, 8.19], [-6.847, 12.995, 8.19], [-10.339, 13.568, 8.19], [-13.831, 14.142, 8.19], [-11.366, 7.262, 8.19], [-11.572, 17.008, 8.19], [0.0, 0.0, 7.0], [-1.232, 3.44, 7.0], [-4.724, 4.013, 7.0], [-8.217, 4.586, 7.0], [1.027, 6.306, 7.0], [-2.465, 6.88, 7.0], [-5.957, 7.453, 7.0], [-9.449, 8.026, 7.0], [-12.941, 8.6, 7.0], [-0.205, 9.746, 7.0], [-3.698, 10.32, 7.0], [-7.19, 10.893, 7.0], [-10.682, 11.466, 7.0], [-14.174, 12.04, 7.0], [-8.422, 14.333, 7.0], [-11.914, 14.906, 7.0]]}, "structure_after_dft": {"cell_A": [[3.287, 9.173, 0.0], [-16.433, 9.173, 0.0], [0.0, 0.0, 27.773]], "symbols": ["P", "P", "P", "P", "P", "P", "P", "P", "P", "P", "P", "P", "P", "P", "P", "P", "P", "P", "P", "P", "P", "P", "P", "P", "P", "P", "P", "P", "P", "P", "P", "P", "P", "P", "P", "P", "P", "P", "P", "P", "P", "P", "P", "P", "P", "P", "P", "P", "Ca", "Ca", "Ca", "Ca", "Ca", "Ca", "Ca", "Ca", "Ca", "Ca", "Ca", "Ca", "Ca", "Ca", "Ca", "Ca", "N", "N", "N", "N", "N", "N", "N", "N", "N", "N", "N", "N", "N", "N", "N", "N", "Ca", "Ca", "Ca", "Ca", "Ca", "Ca", "Ca", "Ca", "Ca", "Ca", "Ca", "Ca", "Ca", "Ca", "Ca", "Ca", "Ca", "Ca", "Ca", "Ca", "Ca", "Ca", "Ca", "Ca", "Ca", "Ca", "Ca", "Ca", "Ca", "Ca", "Ca", "Ca", "N", "N", "N", "N", "N", "N", "N", "N", "N", "N", "N", "N", "N", "N", "N", "N", "Ca", "Ca", "Ca", "Ca", "Ca", "Ca", "Ca", "Ca", "Ca", "Ca", "Ca", "Ca", "Ca", "Ca", "Ca", "Ca"], "positions_A": [[-19.086, 22.515, 20.552], [-17.449, 23.982, 20.458], [-17.469, 24.873, 18.3], [-19.115, 26.377, 18.497], [-19.091, 27.069, 20.693], [-17.443, 28.542, 20.674], [-17.522, 29.386, 18.516], [-19.153, 30.886, 18.506], [-15.822, 22.517, 20.433], [-14.173, 23.972, 20.383], [-14.154, 24.829, 18.251], [-15.805, 26.396, 18.322], [-15.809, 27.069, 20.54], [-14.169, 28.538, 20.55], [-14.235, 29.316, 18.368], [-15.876, 30.864, 18.395], [-12.556, 17.911, 20.599], [-10.921, 19.39, 20.616], [-10.878, 20.033, 18.396], [-12.546, 21.543, 18.311], [-12.547, 22.504, 20.437], [-10.911, 23.974, 20.48], [-10.835, 24.767, 18.341], [-12.484, 26.342, 18.281], [-12.538, 27.07, 20.495], [-10.906, 28.544, 20.516], [-10.915, 29.208, 18.298], [-12.57, 30.783, 18.306], [-9.272, 17.925, 20.752], [-7.618, 19.393, 20.758], [-7.61, 20.146, 18.574], [-9.26, 21.614, 18.419], [-9.276, 22.501, 20.559], [-7.632, 23.971, 20.654], [-7.551, 24.768, 18.511], [-9.192, 26.276, 18.409], [-5.942, 13.335, 20.674], [-4.295, 14.796, 20.625], [-4.316, 15.684, 18.45], [-5.955, 17.148, 18.638], [-5.962, 17.912, 20.8], [-4.304, 19.379, 20.777], [-4.356, 20.215, 18.619], [-5.988, 21.692, 18.523], [-5.978, 22.505, 20.679], [-4.317, 23.959, 20.722], [-4.29, 24.812, 18.574], [-5.929, 26.276, 18.6], [-0.059, 0.106, 15.796], [-1.231, 3.519, 15.694], [-4.69, 4.064, 15.776], [-8.194, 4.621, 15.878], [0.947, 6.347, 15.666], [-2.507, 6.89, 15.608], [-5.976, 7.46, 15.654], [-9.492, 8.083, 15.746], [-13.023, 8.735, 15.816], [-0.206, 9.765, 15.76], [-3.666, 10.289, 15.75], [-7.184, 10.901, 15.731], [-10.723, 11.544, 15.707], [-14.215, 12.144, 15.677], [-8.471, 14.373, 15.903], [-12.01, 14.96, 15.806], [0.662, 4.276, 14.436], [-0.586, 7.693, 14.443], [-4.077, 8.246, 14.445], [-7.575, 8.826, 14.518], [-1.6, 1.397, 14.5], [-1.788, 11.109, 14.532], [-5.274, 11.674, 14.573], [-8.78, 12.277, 14.566], [-12.281, 12.881, 14.493], [-2.826, 4.816, 14.457], [-6.321, 5.368, 14.543], [-9.824, 5.953, 14.633], [-10.041, 15.732, 14.632], [-13.532, 16.311, 14.527], [-11.074, 9.431, 14.561], [-14.56, 10.021, 14.524], [0.308, 2.142, 13.24], [-0.915, 5.58, 13.177], [-4.43, 6.117, 13.21], [-7.938, 6.686, 13.305], [1.356, 8.471, 13.257], [-2.137, 9.036, 13.227], [-5.638, 9.6, 13.253], [-9.142, 10.175, 13.283], [-12.635, 10.752, 13.263], [-3.183, 2.7, 13.266], [-3.379, 12.447, 13.331], [-6.859, 13.053, 13.368], [-10.343, 13.656, 13.324], [-13.837, 14.22, 13.229], [-11.428, 7.292, 13.374], [-11.605, 17.065, 13.337], [-13.489, 16.244, 9.463], [-1.575, 1.338, 9.463], [-1.78, 11.084, 9.463], [-5.272, 11.658, 9.463], [0.685, 4.204, 9.463], [-2.807, 4.778, 9.463], [-6.299, 5.351, 9.463], [-9.792, 5.924, 9.463], [-9.997, 15.671, 9.463], [-0.548, 7.644, 9.463], [-4.04, 8.218, 9.463], [-7.532, 8.791, 9.463], [-11.024, 9.364, 9.463], [-14.516, 9.938, 9.463], [-8.764, 12.231, 9.463], [-12.256, 12.804, 9.463], [0.342, 2.102, 8.143], [-0.89, 5.542, 8.143], [-4.382, 6.115, 8.143], [-7.874, 6.689, 8.143], [1.369, 8.409, 8.143], [-2.123, 8.982, 8.143], [-5.615, 9.555, 8.143], [-9.107, 10.129, 8.143], [-12.599, 10.702, 8.143], [-3.15, 2.676, 8.143], [-3.355, 12.422, 8.143], [-6.847, 12.995, 8.143], [-10.339, 13.568, 8.143], [-13.831, 14.142, 8.143], [-11.366, 7.262, 8.143], [-11.572, 17.008, 8.143], [0.0, 0.0, 6.978], [-1.232, 3.44, 6.978], [-4.724, 4.013, 6.978], [-8.217, 4.586, 6.978], [1.027, 6.306, 6.978], [-2.465, 6.88, 6.978], [-5.957, 7.453, 6.978], [-9.449, 8.026, 6.978], [-12.941, 8.6, 6.978], [-0.205, 9.746, 6.978], [-3.698, 10.32, 6.978], [-7.19, 10.893, 6.978], [-10.682, 11.466, 6.978], [-14.174, 12.04, 6.978], [-8.422, 14.333, 6.978], [-11.914, 14.906, 6.978]]}}], "notes_on_the_results": {"notes": ["in the first cell, the contact's top layer has distorted, by up to 0.10 Å, as in a charge density wave that fits this cell or by the sheet's pull, while the slab's bottom was held flat, so the barriers and the step in the vacuum level include any change that this makes in the contact", "in the first cell, the atoms of the sheet's lowest plane lie from 2.22 to 2.89 Å over the contact's top plane, and the barriers are means over places that differ by up to 0.66 eV", "in the second cell, the contact's top layer has distorted, by up to 0.16 Å, as in a charge density wave that fits this cell or by the sheet's pull, while the slab's bottom was held flat, so the barriers and the step in the vacuum level include any change that this makes in the contact", "in the slab's own method the sheet's conduction edge lies at +0.08 eV from the Fermi level, so with 0.1 eV of smearing electrons enter that band and hold the Fermi level there; the electron barrier uses HSE06's edge with its spin–orbit shift, which lies at +0.26 eV from that one", "a bond in the sheet has changed by over 10%, so the barriers only say where the free sheet's edges would lie"]}, "run_times": ["starting structure from the learned potential PET-MAD, 2 runs (98 to 144 atoms): 83 to 103 s each on 16 vCPUs (AMD EPYC).", "r²SCAN+rVV10 relaxation in our DFT code, 3 runs (98 to 144 atoms): 396 to 721 s each on 60 vCPUs (AMD EPYC).", "r²SCAN+rVV10 single point in our DFT code, 2 runs (98 to 144 atoms): 178 to 426 s each on 60 vCPUs (AMD EPYC).", "r²SCAN+rVV10 single points on the whole and its two parts in our DFT code (98 atoms): 146 s on 60 vCPUs (AMD EPYC).", "r²SCAN+rVV10 single points on the whole and its two parts in our DFT code (144 atoms): 316 s on 60 vCPUs (AMD EPYC)."]}